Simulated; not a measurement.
{"formula": "ScCoGa", "space_group": "P6_3/mmc", "property": "magnetocrystalline anisotropy and orbital moments", "method": {"name": "r²SCAN with spin–orbit coupling, in the projected form, by second variation, summed by tetrahedra", "program": "dft", "known_error": "On 20 ferromagnetic metals in our tests, given their measured structures and orders, it had the measured easy direction for 16 and the anisotropy constant within a factor of two for 10, but another order can reverse its sign. r²SCAN has no unique form for spins that can tilt. On 60 random magnets with small cells, in the DFT code but with smearing, older PAW data and coarser k-meshes, the spin–orbit part in its multicollinear form, which we trust less, differed from the projected form's by a median of 21%, and had the other sign for 6. In the projected form, second variation came within 10% of self-consistent runs for 56 of the 58 of those that had both."}, "notes": ["The anisotropy is for 0 K, and includes the dipolar energy. We haven't tested the orbital moments against measurements.", "The remaining notes are on the crystal's structure and ground state.", "r²SCAN puts the magnetic metals Cr, Fe and Co too low in energy beside many of their compounds, so one that has been made can seem unstable, most of all where that element is among its competing phases.", "r²SCAN can give a metal moments that are too large, or that the real one lacks, and can choose the wrong order."], "caution": "The crystal's structure or ground state is in some doubt; see the notes after the results.", "structure": {"cell": {"a": 4.24, "c": 6.065}, "sites": [["Sc", "2a", 0, 0, 0], ["Co", "2c", "1/3", "2/3", 0.25], ["Ga", "2d", "1/3", "2/3", 0.75]], "relaxed_in": "r²SCAN", "starting_structure": "a calculated one from the Alexandria database"}, "values": {"anisotropy_constant_MJ_per_m3": 0.29, "anisotropy_energy_meV_per_magnetic_atom": 0.085, "easy_axis": "c", "hard_axis": "a", "direction_is_clear_of_the_k_point_error": true, "orbital_moments_μB": {"spins along c": {"Sc": -0.003, "Co": 0.079, "Ga": 0.001}, "spins along [120]": {"Sc": -0.007, "Co": 0.081, "Ga": 0.002}}}, "ground_state": {"method": "r²SCAN", "program": "dft", "energy_above_hull_meV_per_atom": 100, "magnetic_order": "antiferromagnetic"}, "notes_on_the_results": {"notes": ["In the calculated order, spins are opposed in 2/3 of the Co–Co pairs at 3.90 Å and in 2/3 at 4.24 Å. The real crystal's pattern can be another.", "Spin–orbit coupling is added to the collinear state by second variation. In r²SCAN the spin moments within atomic spheres are Sc ±0.06, Co ±1.39 μB.", "The easiest direction is c. Spins along [120] cost 0.085 meV per magnetic atom more, and along a, the hardest, 0.204. The barrier between the first two is K = 0.288 MJ/m³, to within about 0.047 from the k-points and how they are summed. The order has less symmetry than the crystal, and this is for the domain whose spins are reversed by the shortest step along [110] and kept by that along a.", "In meV per magnetic atom, the energy along [120] less that along c is made of +0.076 from spin–orbit coupling in second variation with smearing, +0.007 from removing the smearing and +0.002 from the dipolar fields between the atoms (without a sample's shape). Half the change in each element's spin–orbit energy is Sc +0.010, Co +0.057, Ga +0.004. That splits what two elements cause together equally between them, and would add up to the first part if second order were exact.", "Orbital moments are means over a site's atoms, projected on orthogonalised (Löwdin) atomic orbitals, in second variation, and positive where parallel to the atom's spin.", "The dipolar part is summed over the spin density of the run without spin–orbit coupling. It leaves out each atom's field on itself, taking an atom to be all the points that lie nearest to it. With touching spheres as the atoms, it would be +0.003 meV per magnetic atom, in place of +0.002.", "In its projected form, r²SCAN sees the spin density only along the direction that is being tested, so a tilt of the spins away from that direction has no exchange field.", "The finest k-mesh has 2,000 points. The directions' energies are summed on it by tetrahedra, which have no smearing but converge more slowly with the k-mesh. The density, the spin and orbital moments and the elements' shares have a Gaussian smearing of 0.1 eV. The PAW data and the cutoff, of 561 eV, are the defaults of the DFT code.", "The remaining notes are on the crystal's structure and ground state.", "Another structure of this formula, one built by analogy with a form of YCoGa, in space group Pnma, lies 63 meV per atom below the crystal.", "In its magnetic order, a distortion strains the crystal by up to 0.5% and shifts atoms by up to 0.01 Å, which is averaged out in the structure that is given."]}, "run_times": {"this_property": ["r²SCAN single point (12 atoms, 250 k-points, spin-polarised): 26 s on 8 vCPUs (Intel Xeon).", "NumPy and SciPy, dipolar sum over the spin density: 6 s on 8 vCPUs (Intel Xeon).", "r²SCAN single point with force-theorem magnetic anisotropy, continued from the converged state (12 atoms, 250 k-points, 2,000-point k-mesh for the non-self-consistent bands, spin-polarised): 5.7 min on 8 vCPUs (Intel Xeon).", "Together these used 50 vCPU-minutes."]}}